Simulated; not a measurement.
{"formula": "Ag4Au7Zn", "space_group": "P-1", "property": "electric field gradients and quadrupole couplings", "method": {"name": "r²SCAN", "program": "dft", "known_error": "These runs use's own PAW data, which differ from the ground state's."}, "notes": ["The gradients are for atoms at rest. Vzz is the tensor's principal value of largest size. A coupling is the size of eQVzz/h, for the isotope's tabulated quadrupole moment Q (Stone, IAEA, INDC(NDS)-0833, 2021). A site's number counts its element's sites in the structure's order.", "Spin–orbit coupling is left out, which can move the gradients at and beside Au. In our tests it moved some heavy elements' by next to nothing, and Bi's in Bi₂Se₃ by over half."], "caution": "Some of these results are doubtful; see the notes after them.", "values": {"sites": {"Ag1": {"Vzz_1e21_V_per_m2": 3.37, "asymmetry": 0.13}, "Ag2": {"Vzz_1e21_V_per_m2": -2.48, "asymmetry": 0.66}, "Au1": {"Vzz_1e21_V_per_m2": 19.0, "asymmetry": 0.8, "Vzz_axis": "at 49° to its shortest bond (to Zn)", "isotope": "197Au", "quadrupole_coupling_size_MHz": 251, "highest_NQR_line_MHz": 138}, "Au2": {"Vzz_1e21_V_per_m2": 7.56, "asymmetry": 1.0, "isotope": "197Au", "quadrupole_coupling_size_MHz": 100, "highest_NQR_line_MHz": 57.7}, "Au3": {"Vzz_1e21_V_per_m2": 9.42, "asymmetry": 0.64, "Vzz_axis": "at 27° to its shortest bond (to Zn)", "isotope": "197Au", "quadrupole_coupling_size_MHz": 125, "highest_NQR_line_MHz": 66.4}, "Au4": {"Vzz_1e21_V_per_m2": -8.75, "asymmetry": 0.54, "Vzz_axis": "at 28° to its shortest bond (to Au)", "isotope": "197Au", "quadrupole_coupling_size_MHz": 116, "highest_NQR_line_MHz": 60.6}, "Zn": {"Vzz_1e21_V_per_m2": -6.44, "asymmetry": 0.44, "isotope": "67Zn", "quadrupole_coupling_size_MHz": 19.0, "highest_NQR_line_MHz": 5.51}}}, "structure": {"cell": {"a": 5.159, "b": 5.705, "c": 7.544, "alpha": 75.22, "beta": 86.27, "gamma": 87.44}, "sites": [["Ag", "2i", 0.1741, 0.5779, 0.3162], ["Ag", "2i", 0.1755, 0.0757, 0.3345], ["Au", "1a", 0, 0, 0], ["Au", "2i", 0.2588, 0.4194, 0.9914], ["Au", "2i", 0.3199, 0.1833, 0.6716], ["Au", "2i", 0.3323, 0.6962, 0.6391], ["Zn", "1d", 0.5, 0, 0]], "relaxed_in": "r²SCAN", "starting_structure": "a calculated one from the Alexandria database"}, "ground_state": {"method": "r²SCAN", "program": "dft", "energy_above_hull_meV_per_atom": 66, "magnetic_order": "none"}, "notes_on_the_results": {"notes": ["By Löwdin's projections in the DFT code, Au1's d orbitals hold 9.79 electrons, and dxy + dx²−y² − (dxz + dyz)/2 − dz² is −0.03, with z along the axis of Vzz; Au3's d orbitals hold 9.79 electrons, and dxy + dx²−y² − (dxz + dyz)/2 − dz² is −0.01, with z along the axis of Vzz; Au4's d orbitals hold 9.80 electrons, and dxy + dx²−y² − (dxz + dyz)/2 − dz² is +0.02, with z along the axis of Vzz. These counts move charge from anions to cations, so they compare only between sites with like neighbours, and to about 0.03 electron. A positive imbalance makes Vzz more positive, but uneven p orbitals, which aren't counted, often outweigh it.", "The gradient at Au1, Au2, Au3 and Au4 is less sure than the known error says. Those of linear gold(I) were 11 to 38% too small, and those of square-planar gold(III) up to 1.9 mm/s off, most of all where the measured one is near zero.", "At Ag1, Ag2 and Zn, a coarser mesh of k-points may change the gradient by up to a quarter, or by 0.04 × 10²¹ V/m² where it is small.", "Where the asymmetry is near 1, Vzz's sign and axis say little."]}, "run_times": {"this_property": ["r²SCAN single point with electric field gradients (12 atoms, 968 k-points): 1.9 min on 16 vCPUs (Intel Xeon).", "r²SCAN single point with electric field gradients on a coarser k-mesh as a check (12 atoms, 480 k-points): 49 s on 16 vCPUs (Intel Xeon).", "r²SCAN single point (12 atoms, 450 k-points): 53 s on 16 vCPUs (Intel Xeon).", "Together these used 57 vCPU-minutes."]}}